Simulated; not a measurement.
{"formula": "SrWO4", "space_group": "P4/nbm", "property": "elastic stiffness", "method": {"name": "r²SCAN, from the stresses under strains of about 1% with the atoms relaxed, at 0 K", "program": "dft", "known_error": "In our tests of r²SCAN on semiconductors and insulators without moments, the bulk modulus was typically 6% from the measured one (167 crystals), and the shear modulus 4%, mostly too high (57)."}, "notes": ["The constants are the independent ones, in Voigt's notation, with x along a and y in the plane of a and b.", "The first three moduli are a polycrystal's, as Hill's means of Reuss's and Voigt's bounds, and they give the sound speeds and the Debye temperature. The hydrostatic bulk modulus is a single crystal's, in the limit of zero pressure. The minimum conductivity is Cahill's estimate of what vibrations alone would carry in the same solid fully disordered, at high temperature, and isn't the crystal's.", "An elastically stable crystal can still have unstable vibrations.", "The values leave out spin–orbit coupling.", "The remaining notes are on the crystal's structure and ground state.", "In a wide-gap oxide of Ti, V, Nb, Ta, Mo or W, the gap in r²SCAN is typically 0 to 15% below the measured edge of absorption, by our tests."], "values": {"bulk_modulus_GPa": 71.5, "shear_modulus_GPa": 36.5, "young_modulus_GPa": 93.6, "poisson_ratio": 0.28, "elastically_stable": true, "elastic_constants_GPa": {"C11": 108, "C12": 29.9, "C13": 63.8, "C33": 138, "C44": 53.7, "C66": 22.7}, "density_g_per_cm3": 6.38, "hydrostatic_bulk_modulus_GPa": 68.6, "bulk_modulus_bounds_GPa": [68.6, 74.4], "shear_modulus_bounds_GPa": [33.9, 39.2], "universal_anisotropy_index": 0.86, "bulk_over_shear_modulus": 1.96, "young_moduli_along_x_y_z_GPa": [78.7, 78.7, 79.3], "linear_compressibilities_along_x_y_z_per_TPa": [6.81, 6.81, 0.95], "longitudinal_sound_speed_km_per_s": 4.34, "transverse_sound_speed_km_per_s": 2.39, "mean_sound_speed_km_per_s": 2.67, "debye_temperature_K": 325, "minimum_lattice_thermal_conductivity_W_per_m_K": 0.85}, "measured": ["Measured on SrWO4 (scheelite, I41/a): bulk modulus 63 GPa (powder, ADXRD in diamond-anvil cell).", "Measured on SrWO4 (scheelite, I41/a): density 6.354 g/cm³.", "Measured on SrWO4 (tetragonal, I41/a): density 6.372 g/cm³ (X-ray)."], "structure": {"origin_choice": 2, "cell": {"a": 5.864, "c": 5.079}, "sites": [["Sr", "2a", 0.25, 0.25, 0], ["W", "2d", 0.75, 0.25, 0.5], ["O", "8m", 0.0825, 0.9175, 0.2777]], "relaxed_in": "r²SCAN", "starting_structure": "a guess, made by putting other elements into another crystal's structure, and relaxing or resizing it with learned potentials"}, "ground_state": {"method": "r²SCAN", "program": "dft", "energy_above_hull_meV_per_atom": 46, "magnetic_order": "none"}, "notes_on_the_results": {"notes": ["The remaining notes are on the crystal's structure and ground state.", "The crystal's relaxation began in space group P2/c with 12 atoms in the primitive cell, and ended within 0.03 Å of the higher symmetry of space group P4/nbm.", "The crystal lies 46 meV per atom above another structure of this formula, one from the Materials Project in space group I4_1/a."]}, "run_times": {"this_property": ["r²SCAN relaxation in a fixed cell for the elastic constants, 2 runs (12 atoms, 108 k-points, 5 steps): 10 to 11 s each on 16 vCPUs (AMD EPYC).", "r²SCAN relaxation in a fixed cell for the elastic constants, 2 runs (12 atoms, 108 k-points, 5 steps): 19 to 20 s each on 4 vCPUs (AMD EPYC).", "Together these used 8.2 vCPU-minutes."]}}